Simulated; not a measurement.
{"property": "binding energies and charge levels of a defect pair", "host": "α-quartz SiO₂", "formula": "SiO2", "space_group": "P3_221", "defect": "S on a site of O next to Zr on a site of Si", "symbol": "S_O–Zr_Si", "method": "The defects' values and the gaps are calculated by DFT, and not measured. The main ones are the hybrid HSE06's, with PBE0's and r²SCAN's beside them where those were obtained. The program is the DFT code, a plane-wave PAW code, at 420 eV, with one mean-value k-point in each supercell. In every functional the cell is held at r²SCAN's lattice, and the host's sites and the distances between them are r²SCAN's. At each charge r²SCAN relaxed many starts in the small cell (sites, bonds made or broken, spins and random moves), and the best of those in the main cell. HSE06 then relaxed the best few at the charges that might be stable, with further starts where a carrier might settle on one atom. PBE0, whose gap is wider, relaxed HSE06's lowest states again. Charged cells have Kumagai and Oba's correction (Phys. Rev. B 89, 195205), by our own code, with the static permittivity. Band edges are the perfect crystal's in the same functional, a hybrid's from a coarse mesh plus r²SCAN's change to a fine one, and they aren't shifted to the measured gap. As a check of the size, r²SCAN's lowest structures were relaxed again in the large cell. There is no spin–orbit coupling, dispersion term or vibrational energy. Each run's spin is collinear and fixed. Open shells with no net spin were tried only on dangling bonds in a covalent crystal, or where some moments had turned over by themselves. Holes on separate anions were mostly tried only with parallel spins, so their net spin is undecided.", "known_error": "Against 60 measured levels of pairs, most of them in Si and none a deep one in an oxide, this method's HSE06 missed by 0.09 eV on average and by at most 0.42, so close levels or spins may be in the wrong order, and 14 of the 60 came out metastable or at or beyond a band's edge. Against 18 measured binding energies HSE06 missed by 0.21 eV on average and by at most 0.74, nearly always binding too strongly. Other functionals' values weren't checked against measurements. Levels in wide-gap oxides and nitrides are probably less sure, since they move with the share of exact exchange. The large cell moved about 95% of r²SCAN's levels and bindings by 0.09 eV or less, though it tends to move a layered host's further. Searching 61 defects again, with three times the random moves, found a lower state in HSE06 for 5 of them, by 0.2 to 0.5 eV, and at 7 of 183 stable charges.", "definitions": "The two parts are nearest neighbours of their kinds of site, and an interstitial lies beside its partner or on an atom beside it. A binding energy is the separate parts' energy less the pair's, so it's positive where they attract. At a fixed charge the parts share it in the cheapest way that their counted states allow, which may leave a hole (h⁺) or an electron (e⁻) to the crystal. At a given Fermi level each has its own stable charge, and electrons come and go at that level. A neutral defect is the lowest of its neutral state and its charged ones with their carriers given to the crystal, at the band's edge or self-trapped. Each charge has the lowest sites, shape and spin that were found for it, so a level may join states on unlike sites. Levels are thermodynamic. Stable charges, structures and unlabelled values are HSE06's. A level at or just beyond an edge is of a localised state, and may lie inside the real gap, above all where HSE06's is too narrow. Another functional's values are for the same charges, from its own valence band, and may lie outside its own gap. They're left out where no such state was obtained in it, or its lowest isn't counted. A state isn't counted if a carrier has over 30% of its weight spread on the far half of the atoms, so shallow, hydrogen-like levels are missing, and such a donor or acceptor shows as charged across the gap. Nor is one in which the host breaks down at an extreme charge, by joining its anions with more holes than the parts bring or by further atoms leaving their sites, though most that have a milder charge's shape do count, as do most pairs with v_O at +2. Such states weren't searched in full. A state's energy is its cell's less the perfect cell's, with its electrons exchanged at the valence band's top and no reservoir for its atoms. Its nearest atoms are in Å from its middle. An atom's moment is the spin in its share of the cell, which can be a neighbour's dangling bond's. A small v is a vacancy.", "notes_with_values_in_HSE06_unless_they_name_another_method": ["Some of these results are doubtful; see the notes after them."], "band_gap_eV": {"HSE06": 7.78, "PBE0": 8.55, "r2SCAN": 6.6}, "binding_energies": {"at_fixed_charge": [{"reaction": "S_O(+2) + Zr_Si(0) + h⁺ → S_O–Zr_Si(+3)", "doubt": "Undecided, since in HSE06 it would move by -0.8 eV with the rearranged states that aren't counted.", "binding_eV": {"HSE06": 2.7}}, {"reaction": "S_O(+2) + Zr_Si(0) → S_O–Zr_Si(+2)", "doubt": "Undecided, since in HSE06 it would move by -0.3 eV with the rearranged states that aren't counted.", "binding_eV": {"HSE06": 2.21, "PBE0": 2.22, "r2SCAN": 2.22, "r2SCAN_in_the_large_cell": 2.43}}, {"reaction": "S_O(+1) + Zr_Si(0) → S_O–Zr_Si(+1)", "binding_eV": {"HSE06": 0.81, "PBE0": 0.82, "r2SCAN": 0.81, "r2SCAN_in_the_large_cell": 0.79}}, {"reaction": "S_O(0) + Zr_Si(0) → S_O–Zr_Si(0)", "binding_eV": {"HSE06": 0.14, "PBE0": 0.14, "r2SCAN": 0.18, "r2SCAN_in_the_large_cell": 0.16}}, {"reaction": "S_O(0) + Zr_Si(-1) → S_O–Zr_Si(-1)", "binding_eV": {"HSE06": 0.59, "PBE0": 0.59, "r2SCAN": 0.57, "r2SCAN_in_the_large_cell": 0.53}}, {"reaction": "S_O(0) + Zr_Si(-1) + e⁻ → S_O–Zr_Si(-2)", "binding_eV": {"HSE06": 1.28}}], "by_fermi_level_in_HSE06": [{"fermi_level": "the valence band's top", "reaction": "S_O(+2) + Zr_Si(0) → S_O–Zr_Si(+3) + e⁻", "doubt": "Undecided, since in HSE06 it would move by -0.8 eV with the rearranged states that aren't counted.", "binding_eV": {"HSE06": 2.7}}, {"fermi_level": "mid-gap", "reaction": "S_O(0) + Zr_Si(0) → S_O–Zr_Si(0)", "binding_eV": {"HSE06": 0.14}}, {"fermi_level": "the conduction band's bottom", "reaction": "S_O(0) + Zr_Si(-1) + e⁻ → S_O–Zr_Si(-2)", "binding_eV": {"HSE06": 1.28}}], "between_neutral_defects_in_HSE06": {"binding_eV": {"HSE06": 0.14}, "with_their_carriers_in_the_crystal": []}}, "stable_charges_in_HSE06": [3, 2, 1, 0, -1, -2], "charge_transition_levels": [{"transition": "(+3/+2)", "above_valence_band_eV": {"HSE06": 0.48, "PBE0": 0.88, "r2SCAN": -0.28, "r2SCAN_in_the_large_cell": -0.27}, "below_conduction_band_in_HSE06_eV": 7.3}, {"transition": "(+2/+1)", "above_valence_band_eV": {"HSE06": 1.45, "PBE0": 1.84, "r2SCAN": 0.46, "r2SCAN_in_the_large_cell": 0.46}, "below_conduction_band_in_HSE06_eV": 6.33}, {"transition": "(+1/0)", "above_valence_band_eV": {"HSE06": 2.22, "PBE0": 2.62, "r2SCAN": 1.41, "r2SCAN_in_the_large_cell": 1.4}, "below_conduction_band_in_HSE06_eV": 5.57}, {"transition": "(0/-1)", "above_valence_band_eV": {"HSE06": 7.06, "PBE0": 7.45, "r2SCAN": 6.16, "r2SCAN_in_the_large_cell": 6.2}, "below_conduction_band_in_HSE06_eV": 0.73}, {"transition": "(-1/-2)", "above_valence_band_eV": {"HSE06": 7.09, "PBE0": 7.49, "r2SCAN": 6.29, "r2SCAN_in_the_large_cell": 6.25}, "below_conduction_band_in_HSE06_eV": 0.69}], "parts_alone": {"S_O": {"stable_charges_in_HSE06": [2, 1, 0], "charge_transition_levels": [{"transition": "(+2/+1)", "above_valence_band_eV": {"HSE06": 0.05, "PBE0": 0.44, "r2SCAN": -0.95, "r2SCAN_in_the_large_cell": -1.18}, "below_conduction_band_in_HSE06_eV": 7.74}, {"transition": "(+1/0)", "above_valence_band_eV": {"HSE06": 1.55, "PBE0": 1.94, "r2SCAN": 0.78, "r2SCAN_in_the_large_cell": 0.77}, "below_conduction_band_in_HSE06_eV": 6.23}], "levels_at_or_just_beyond_an_edge_in_HSE06": [{"transition": "(0/-1)", "above_valence_band_eV": {"HSE06": 8.1, "PBE0": 8.5, "r2SCAN": 7.15, "r2SCAN_in_the_large_cell": 7.15}, "below_conduction_band_in_HSE06_eV": -0.31, "below_conduction_band_in_PBE0_eV": 0.05}]}, "Zr_Si": {"stable_charges_in_HSE06": [0, -1], "charge_transition_levels": [{"transition": "(0/-1)", "above_valence_band_eV": {"HSE06": 7.5, "PBE0": 7.9, "r2SCAN": 6.55, "r2SCAN_in_the_large_cell": 6.57}, "below_conduction_band_in_HSE06_eV": 0.28}]}}, "states": [{"method": "HSE06", "charge": 5, "stable_for_fermi_levels_eV": null, "net_spin_μB": 1, "structure": "One S lies between the sites, with 2 O at 1.51 to 1.61 Å and 1 Zr at 3.32 Å. One Zr lies between the sites, with 6 O at 1.89 to 2.33 Å and 1 S at 3.32 Å. A 2-fold site of O is empty, 1.34 Å from the S and 3.67 Å from the Zr. A 4-fold site of Si is empty, 1.15 Å from the S and 2.27 Å from the Zr. The two empty sites are 1.62 Å apart. Those two atoms are 3.32 Å apart. Its largest moments, in μB, are 0.68 on S and 0.14 on O.", "energy_eV": {"HSE06": -3886.729}, "of_which_Kumagai_Oba_correction_eV": 9.382}, {"method": "HSE06", "charge": 4, "stable_for_fermi_levels_eV": null, "net_spin_μB": 0, "structure": "One Zr lies between the sites, with 6 O at 1.87 to 2.55 Å. One S lies between the sites, with 2 O at 1.54 to 1.73 Å and 1 Si at 2.54 Å. A 2-fold site of O is empty, 3.09 Å from the Zr and 1.51 Å from the S. A 4-fold site of Si is empty, 2.13 Å from the Zr and 2.04 Å from the S. The two empty sites are 1.62 Å apart. Those two atoms are 3.97 Å apart.", "energy_eV": {"HSE06": -3888.024}, "of_which_Kumagai_Oba_correction_eV": 6.138}, {"method": "HSE06", "charge": 3, "stable_for_fermi_levels_eV": [0.0, 0.48], "net_spin_μB": 1, "structure": "One S lies between the sites, with 1 O at 1.58 Å and 1 Si at 2.35 Å. One Zr lies between the sites, with 6 O at 1.88 to 2.63 Å. A 2-fold site of O is empty, 1.03 Å from the S and 3.53 Å from the Zr. A 4-fold site of Si is empty, 1.72 Å from the S and 2.14 Å from the Zr. The two empty sites are 1.62 Å apart. Those two atoms are 3.83 Å apart. Its largest moments, in μB, are 0.71 on S and 0.17 on O.", "energy_eV": {"HSE06": -3888.062}, "of_which_Kumagai_Oba_correction_eV": 3.675, "nearest_atoms": ["S 1.41 0.25 0.45", "Zr -2.16 0.17 -0.91", "O 1.29 0.42 -1.11", "Si 1.49 -1.94 1.30", "O -0.96 -1.30 -0.89", "O -1.30 1.34 0.30", "O -3.84 -0.59 0.36", "O 0.21 2.14 -2.88"], "next_state_found": {"method": "HSE06", "higher_by_eV": {"HSE06": 0.09}, "net_spin_μB": 1, "structure": "One Zr lies between the sites, with 6 O at 1.87 to 2.69 Å. One S lies between the sites, with 1 O at 1.57 Å and 1 Si at 2.33 Å. A 2-fold site of O is empty, 3.14 Å from the Zr and 1.10 Å from the S. A 4-fold site of Si is empty, 2.17 Å from the Zr and 1.68 Å from the S. The two empty sites are 1.62 Å apart. Those two atoms are 3.62 Å apart. Its largest moments, in μB, are 0.68 on S and 0.18 on O."}}, {"method": "HSE06", "charge": 2, "stable_for_fermi_levels_eV": [0.48, 1.45], "net_spin_μB": 0, "structure": "One S lies between the sites, with 1 O at 1.76 Å, 1 Si at 2.15 Å and 1 Zr at 3.01 Å. One Zr lies between the sites, with 6 O at 1.87 to 2.51 Å and 1 S at 3.01 Å. A 4-fold site of Si is empty, 1.42 Å from the S and 1.72 Å from the Zr. A 2-fold site of O is empty, 1.02 Å from the S and 3.30 Å from the Zr. The two empty sites are 1.62 Å apart. Those two atoms are 3.01 Å apart.", "energy_eV": {"HSE06": -3887.577}, "of_which_Kumagai_Oba_correction_eV": 1.826, "nearest_atoms": ["S -1.00 -0.49 0.09", "Zr 1.35 0.99 -1.06", "O -0.72 1.14 -0.52", "O 2.08 0.38 0.56", "Si -2.45 -0.08 1.63", "O 0.91 -0.70 -1.83", "O 3.01 0.78 -2.52", "O -0.02 2.52 -2.51", "O -3.55 0.69 0.77"], "next_state_found": {"method": "HSE06", "higher_by_eV": {"HSE06": 0.49}, "net_spin_μB": 2, "structure": "One Zr lies between the sites, with 6 O at 1.90 to 2.87 Å and 1 S at 3.33 Å. One S lies 0.71 Å from a 2-fold site of O, with 1 Si at 2.21 Å, 2 O at 2.81 to 2.82 Å and 1 Zr at 3.33 Å. A 4-fold site of Si is empty, 1.58 Å from the Zr and 1.75 Å from the S. Those two atoms are 3.33 Å apart. Its largest moments, in μB, are 1.66 on S."}}, {"method": "HSE06", "charge": 1, "stable_for_fermi_levels_eV": [1.45, 2.22], "net_spin_μB": 1, "structure": "One Zr lies between the sites, with 5 O at 1.90 to 2.58 Å and 1 S at 2.75 Å. One S lies 0.47 Å from a 2-fold site of O, with 1 Si at 2.13 Å and 1 Zr at 2.75 Å. A 4-fold site of Si is empty, 1.26 Å from the Zr and 1.51 Å from the S. Those two atoms are 2.75 Å apart. Its largest moments, in μB, are 0.87 on S.", "energy_eV": {"HSE06": -3886.129}, "of_which_Kumagai_Oba_correction_eV": 0.557, "nearest_atoms": ["Zr -1.02 0.31 -0.79", "S 1.05 -0.25 0.92", "O 0.65 0.69 -1.70", "O -1.37 1.37 0.75", "O -1.37 -1.56 -0.84", "Si 1.49 -2.19 1.68"], "next_state_found": {"method": "HSE06", "higher_by_eV": {"HSE06": 0.08}, "net_spin_μB": 1, "structure": "One Zr lies between the sites, with 5 O at 1.90 to 2.65 Å and 1 S at 2.74 Å. One S lies 0.49 Å from a 2-fold site of O, with 1 Si at 2.13 Å and 1 Zr at 2.74 Å. A 4-fold site of Si is empty, 1.27 Å from the Zr and 1.49 Å from the S. Those two atoms are 2.74 Å apart. Its largest moments, in μB, are 0.87 on S."}}, {"method": "HSE06", "charge": 0, "stable_for_fermi_levels_eV": [2.22, 7.06], "net_spin_μB": 0, "structure": "One Zr lies 0.45 Å from a 4-fold site of Si, with 3 O at 1.92 Å and 1 S at 2.39 Å. One S lies 0.61 Å from a 2-fold site of O, with 1 Si at 2.05 Å and 1 Zr at 2.39 Å. Those two atoms are 2.39 Å apart.", "energy_eV": {"HSE06": -3883.913}, "of_which_Kumagai_Oba_correction_eV": 0, "nearest_atoms": ["Zr -0.86 0.17 -0.82", "S 0.86 -0.17 0.82", "O -1.78 1.56 0.13", "O -1.85 -1.39 -1.33", "O 0.33 0.77 -2.21", "Si 1.08 -2.16 1.27"], "next_state_found": {"method": "HSE06", "higher_by_eV": {"HSE06": 0.05}, "net_spin_μB": 0, "structure": "One S lies 0.65 Å from a 2-fold site of O, with 1 Si at 2.05 Å and 1 Zr at 2.38 Å. One Zr lies 0.40 Å from a 4-fold site of Si, with 3 O at 1.91 to 1.92 Å and 1 S at 2.38 Å. Those two atoms are 2.38 Å apart."}}, {"method": "HSE06", "charge": -1, "stable_for_fermi_levels_eV": [7.06, 7.09], "net_spin_μB": 1, "structure": "One Zr lies 0.33 Å from a 4-fold site of Si, with 3 O at 1.97 to 2.00 Å and 1 S at 2.47 Å. One S lies 0.87 Å from a 2-fold site of O, with 1 Si at 2.03 Å and 1 Zr at 2.47 Å. Those two atoms are 2.47 Å apart. Its largest moments, in μB, are 0.64 on Zr.", "energy_eV": {"HSE06": -3876.858}, "of_which_Kumagai_Oba_correction_eV": 0.158, "nearest_atoms": ["Zr -0.95 0.04 -0.78", "S 0.95 -0.04 0.78", "O -1.99 1.34 0.29", "O -2.25 -1.20 -1.65", "O 0.30 0.65 -2.22", "Si 0.92 -2.04 1.11", "O 2.40 -2.37 1.72"], "next_state_found": {"method": "HSE06", "higher_by_eV": {"HSE06": 0.11}, "net_spin_μB": 1, "structure": "One S lies 0.80 Å from a 2-fold site of O, with 1 Si at 2.02 Å and 1 Zr at 2.46 Å. One Zr lies 0.40 Å from a 4-fold site of Si, with 3 O at 1.98 to 2.01 Å and 1 S at 2.46 Å. Those two atoms are 2.46 Å apart. Its largest moments, in μB, are 0.67 on Zr."}}, {"method": "HSE06", "charge": -2, "stable_for_fermi_levels_eV": [7.09, 7.78], "net_spin_μB": 0, "structure": "One S lies between the sites, with 2 Si at 2.23 to 2.46 Å, 1 Zr at 2.41 Å and 3 O at 2.69 to 2.82 Å. One Zr lies on a 4-fold site of Si, with 3 O at 1.97 to 2.00 Å and 1 S at 2.41 Å. A 2-fold site of O is empty, 1.46 Å from the S and 1.34 Å from the Zr. Those two atoms are 2.41 Å apart.", "energy_eV": {"HSE06": -3869.767}, "of_which_Kumagai_Oba_correction_eV": 0.94, "nearest_atoms": ["S 0.07 -0.72 1.03", "Zr 0.38 0.58 -0.99", "Si -1.99 0.47 0.41", "O 0.50 -0.53 -2.62", "O 2.28 0.87 -0.47", "O -0.05 2.37 -1.75", "Si 1.61 -1.64 2.36", "O 0.94 -0.72 3.57"], "next_state_found": {"method": "HSE06", "higher_by_eV": {"HSE06": 0.12}, "net_spin_μB": 0, "structure": "One S lies between the sites, with 3 Si at 2.25 to 2.82 Å, 1 Zr at 2.44 Å and 3 O at 2.67 to 2.91 Å. One Zr lies 0.46 Å from a 4-fold site of Si, with 3 O at 1.96 to 1.99 Å and 1 S at 2.44 Å. A 2-fold site of O is empty, 1.78 Å from the S and 1.23 Å from the Zr. Those two atoms are 2.44 Å apart."}}, {"method": "HSE06", "charge": -3, "stable_for_fermi_levels_eV": null, "net_spin_μB": 1, "structure": "One S lies between the sites, with 3 Si at 2.21 to 2.71 Å, 1 Zr at 2.53 Å and 3 O at 2.58 to 2.78 Å. One Zr lies 0.47 Å from a 4-fold site of Si, with 3 O at 2.02 to 2.05 Å and 1 S at 2.53 Å. A 2-fold site of O is empty, 1.91 Å from the S and 1.19 Å from the Zr. Those two atoms are 2.53 Å apart. Its largest moments, in μB, are 0.56 on Zr and 0.13 on Si.", "energy_eV": {"HSE06": -3861.104}, "of_which_Kumagai_Oba_correction_eV": 2.383}], "search": {"charges_tried": [-4, -3, -2, -1, 0, 1, 2, 3, 4, 5, 6], "r2SCAN_relaxations_in_the_small_cell": 560, "r2SCAN_relaxations_in_the_main_cell": 87, "HSE06_relaxations": 43}, "host_crystal": {"lattice": "relaxed in r²SCAN", "primitive_cell_Å": ["4.9208 0.0000 0.0000", "-2.4604 4.2615 0.0000", "0.0000 0.0000 5.4165"], "atoms_Å": ["Si 2.3079 0.0000 3.6110", "Si -1.1539 1.9987 1.8055", "Si 1.3064 2.2628 0.0000", "O -1.0889 3.1153 2.9720", "O 0.3069 1.7608 1.1665", "O 0.7820 3.6469 4.7775", "O 3.2424 0.6146 2.4444", "O 1.3715 1.1462 4.2499", "O 2.7673 2.5007 0.6389"], "static_permittivity_in_r2SCAN_xx_yy_zz": [4.4, 4.4, 4.6], "supercells": {"small": {"atoms": 72, "nearest_image_Å": 10.1}, "main": {"atoms": 144, "nearest_image_Å": 13, "matrix": [[-2, 1, 0], [-2, -3, 0], [2, 1, 2]], "k_point": [0.23, -0.23, -0.25]}, "large": {"atoms": 288, "nearest_image_Å": 16.9}}}, "notes_on_the_results": {"notes_with_values_in_HSE06_unless_they_name_another_method": ["S_O–Zr_Si(+3) has a charge correction of 3.7 eV, so its energy is less sure.", "S_O–Zr_Si(+3) fits a point charge poorly, so its correction may be off by 0.2 eV, by a rough estimate.", "S_O–Zr_Si(-2) has more electrons than such parts usually hold, near the conduction band, so some may be the host's own.", "S_O–Zr_Si(+2) has a state in which atoms of the host have joined or left their sites, which isn't counted, whether the host or a guest holds the further holes. It would lie under the less positive charges for a Fermi level below 1.52 eV. The state that is given lies 0.08 eV above it.", "S_O(+2) moves, in r²SCAN, by +0.23 eV in the large cell, so its energy isn't converged with the size.", "As the cell gives it, S_O would also take the charge -2 within 0.3 eV of the conduction band. That isn't counted, as those electrons may be the host's own, and so may those of any level as near to that band.", "S_O(-2) has a state in which atoms of the host have left their sites to take the further electrons, which isn't counted. It would lie under the more positive charges for a Fermi level above 7.66 eV.", "S_O(+2) has a state in which atoms of the host have joined or left their sites, which isn't counted, whether the host or a guest holds the further holes. It would lie under the less positive charges for a Fermi level below 0.45 eV. The state that is given lies 0.40 eV above it.", "S_O(+3) has a state in which atoms of the host have joined or left their sites, which isn't counted, whether the host or a guest holds the further holes. It would lie under the less positive charges for a Fermi level below 0.45 eV.", "S_O(+4) has a state in which atoms of the host have joined or left their sites, which isn't counted, whether the host or a guest holds the further holes. It would lie under the less positive charges for a Fermi level below 0.17 eV.", "Zr_Si(-2) has a state in which atoms of the host have left their sites to take the further electrons, which isn't counted. It would lie under the more positive charges for a Fermi level above 7.19 eV."]}, "run_times": ["search of many r²SCAN relaxations, four at a time, in the small cell, 13 runs (72 atoms): 602 to 1,554 s each on 16 vCPUs (AMD EPYC, Intel Xeon).", "r²SCAN relaxation, in the main cell, 91 runs: 29 to 319 s each on 8 vCPUs (AMD EPYC, Intel Xeon).", "HSE06 band edges, in the primitive cell (9 atoms): 14 s on 32 vCPUs (AMD EPYC).", "r²SCAN band edges, in the primitive cell, 2 runs (9 atoms): 5 to 16 s each on 32 vCPUs (AMD EPYC).", "HSE06 relaxation, in the main cell, 44 runs: 5 to 18 s each on one H100.", "r²SCAN relaxation, in the large cell: 27 s on 32 vCPUs (AMD EPYC).", "r²SCAN relaxation, in the large cell, 7 runs: 6 to 11 s each on one H100.", "PBE0 relaxation, in the main cell, 8 runs: 5 to 8 s each on one H100.", "PBE0 band edges, in the primitive cell (9 atoms): 12 s on 32 vCPUs (AMD EPYC)."]}